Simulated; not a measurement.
{"formula": "Zr2TaZn", "space_group": "P4/mmm", "property": "relaxed structure and formation energy", "method": {"name": "r²SCAN", "program": "dft", "known_error": "On alloys and other crystals with few anions or none in our tests, it missed measured formation enthalpies by 0.05 eV per atom and volumes by 1.5% on average. Its competing phases and elements may have used any of our builds. Put on one zero, their energies agreed within 0.13 meV per atom in nine of ten, but about one magnetic run in fifty ended in another state."}, "notes": ["The values with spin–orbit coupling rest on a further run, with no atom moved. All the others leave it out.", "The hull is built from a list of measured and predicted phases of these elements, in the same method. Most of those were relaxed by a learned potential and then loosely by DFT, which in a few left the potential's cell as it was.", "In our tests the cohesive energies of 22 transition metals missed by 0.4 eV per atom on average, and a compound carries its elements' errors in proportion.", "The states at the Fermi level are averaged over about 0.1 eV.", "The formation energy is relative to ω-Zr (lower in r²SCAN than its usual form), bcc Ta and hcp Zn.", "Our list of phases has no other structure of this formula, so none was compared."], "caution": "Some of these results are doubtful; see the notes after them.", "structure": {"cell": {"a": 3.424, "c": 6.643}, "sites": [["Zr", "2g", 0, 0, 0.2527], ["Ta", "1c", 0.5, 0.5, 0], ["Zn", "1d", 0.5, 0.5, 0.5]], "relaxed_in": "r²SCAN", "before_relaxation": {"source": "a guess, made by putting other elements into a known structure and scaling its cell", "space_group": "P4/mmm", "cell": {"a": 3.423, "c": 6.724}, "sites": [["Zr", "2g", 0, 0, 0.2272], ["Ta", "1c", 0.5, 0.5, 0], ["Zn", "1d", 0.5, 0.5, 0.5]]}}, "values": {"formation_energy_eV_per_atom": -0.06, "energy_above_hull_meV_per_atom": 103, "cohesive_energy_eV_per_atom": 5.26, "band_gap_eV": 0.0, "states_at_fermi_level_per_eV_per_atom": 1.01, "unenhanced_sommerfeld_coefficient_mJ_per_K2_per_mol_of_atoms": 2.38, "density_g_per_cm3": 9.14, "volume_Å3_per_atom": 19.47, "magnetic_order": "none", "formation_energy_with_spin_orbit_eV_per_atom": -0.061, "band_gap_with_spin_orbit_eV": 0.0, "states_at_fermi_level_with_spin_orbit_per_eV_per_atom": 1.03, "dimensions_of_bonding": 3, "is_polar": false, "nearest_neighbours_Å": {"Zr–Zn": 2.93, "Zr–Ta": 2.95}, "neighbours": {"Zr": "4 Zn at 2.93 Å, 4 Ta at 2.95 Å and 6 Zr (1 at 3.29, 1 at 3.36 and 4 at 3.42 Å)", "Ta": "8 Zr at 2.95 Å, 2 Zn at 3.32 Å and 4 Ta at 3.42 Å", "Zn": "8 Zr at 2.93 Å and 2 Ta at 3.32 Å"}, "shortest_distances_of_other_pairs_Å": {"Zn–Zn": 3.42}, "lowest_mixture_of_other_formulas": [{"formula": "ZrZn", "space_group": "Pm-3m", "share_of_atoms": 0.5, "formation_energy_eV_per_atom": -0.322, "structure_is_from": "the Materials Project"}, {"formula": "Ta", "space_group": "P-42_1m", "share_of_atoms": 0.25, "formation_energy_eV_per_atom": -0.01, "lies_below_the_elements_reference": true, "structure_is_from": "the Materials Project"}, {"formula": "Zr", "share_of_atoms": 0.25}], "energy_above_that_mixture_meV_per_atom": 103}, "notes_on_the_results": {"notes": ["DFT reaches this structure both by itself and after a learned potential has taken the relaxation's first steps. No distortion of lower symmetry was looked for, except any that an order of spins or orbitals brings, so the crystal may be unstable against one.", "In a separate calculation of its elastic constants at 0 K, a strain lowered the structure's energy, so it came out mechanically unstable. These values are for it undistorted.", "No lower state came from starting with parallel or opposed spins."]}, "run_times": {"relaxation_and_ground_state": ["The learned potential PET-MAD, first guess at the structure, which DFT may not use (4 atoms): 9 s on 4 vCPUs (AMD EPYC).", "r²SCAN single point, 17 runs: from 5 s (4 atoms, 400 k-points, spin-polarised, light settings) to 20 s (8 atoms, 250 k-points, spin-polarised, light settings) on 4 vCPUs (AMD EPYC), summing to 2.6 min.", "r²SCAN relaxation, 2 runs (4 atoms): 6 s (486 k-points, 5 steps) and 11 s (192 k-points, 6 steps) on 4 vCPUs (AMD EPYC).", "r²SCAN relaxation (4 atoms, 2,700 k-points, 6 steps): 15 s on 16 vCPUs (AMD EPYC).", "r²SCAN single point with band energies (4 atoms, 512 k-points, bands at 256 k-points): 10 s on 4 vCPUs (AMD EPYC).", "r²SCAN single point with density of states (4 atoms, 1,728 k-points): 13 s on 4 vCPUs (AMD EPYC).", "r²SCAN+SOC single point with density of states (4 atoms, 1,728 k-points): 8 s on 16 vCPUs (AMD EPYC).", "Together these used 20 vCPU-minutes."]}}